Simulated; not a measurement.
{"formula": "Ca2RhPdZn", "space_group": "Imm2", "property": "electric field gradients and quadrupole couplings", "method": {"name": "r²SCAN", "program": "our DFT code", "known_error": "In our tests on 74 crystals, 83 quadrupole couplings of various elements lay typically 10% from the measured ones, and within 25% four times in five, though small ones can be far off."}, "notes": ["The gradients are for atoms at rest. Vzz is the tensor's principal value of largest size. A coupling is the size of eQVzz/h, for the isotope's tabulated quadrupole moment Q (Stone, IAEA, INDC(NDS)-0833, 2021).", "The gradient at Pd is what is left of large parts that cancel. In our repeats of gradients over 0.3 × 10²¹ V/m² that passed our other checks, our DFT code's and VASP's sizes differed by over a quarter at 3 of 36 sites of Pd and 12 of 55 of Pt."], "caution": "Some of these results are doubtful; see the notes after them.", "values": {"sites": {"Ca": {"Vzz_1e21_V_per_m2": -2.51, "asymmetry": 0.79, "isotope": "43Ca", "quadrupole_coupling_size_MHz": 2.47, "highest_NQR_line_MHz": 0.494}, "Rh": {"Vzz_1e21_V_per_m2": -10.7, "asymmetry": 0.55}, "Pd": {"Vzz_1e21_V_per_m2": -14.7, "asymmetry": 0.65, "isotope": "105Pd", "quadrupole_coupling_size_MHz": 235, "highest_NQR_line_MHz": 65.8}, "Zn": {"Vzz_1e21_V_per_m2": 8.05, "asymmetry": 0.69, "Vzz_axis": "along b", "isotope": "67Zn", "quadrupole_coupling_size_MHz": 23.7, "highest_NQR_line_MHz": 6.62}}}, "structure": {"cell": {"a": 4.139, "b": 8.659, "c": 5.747}, "sites": [["Ca", "4d", 0, 0.2995, 0], ["Rh", "2a", 0, 0, 0.259], ["Pd", "2a", 0, 0, 0.7407], ["Zn", "2b", 0, 0.5, 0.5133]], "relaxed_in": "r²SCAN", "starting_structure": "a calculated one from the Open Quantum Materials Database"}, "ground_state": {"method": "r²SCAN", "program": "our DFT code", "energy_above_hull_meV_per_atom": 0, "magnetic_order": "none"}, "notes_on_the_results": {"notes": ["At Ca, Rh and Pd, a coarser mesh of k-points may change the gradient by up to a quarter, or by 0.04 × 10²¹ V/m² where it is small."]}, "run_times": {"this_property": ["Our DFT code, r²SCAN single point with electric field gradients (5 atoms, 4,000 k-points): 30 s on 16 vCPUs (AMD EPYC).", "Our DFT code, r²SCAN single point with electric field gradients (5 atoms, 1,944 k-points): 47 s on 4 vCPUs (AMD EPYC).", "Together these used 11 vCPU-minutes."]}}